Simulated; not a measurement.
{"formula": "HoPd2Si", "space_group": "Pnma", "property": "relaxed structure and formation energy", "method": {"name": "r²SCAN", "program": "our DFT code", "known_error": "On compounds of trivalent lanthanides with 4f in the core in our tests, it missed measured volumes by 1.5% and five formation enthalpies by 0.1 eV per atom on average. Its competing phases and elements may have used one too. Put on one zero, their energies agreed within 0.13 meV per atom in nine of ten, but about one magnetic run in fifty ended in another state."}, "notes": ["A learned potential took the relaxation's first steps, and DFT finished it. No distortion of lower symmetry was looked for, except any that an order of spins or orbitals brings, so the crystal may be unstable against one.", "The hull is built from a list of measured and predicted phases of these elements, in the same method. Most of those were relaxed by a learned potential and then loosely by DFT, which in a few left the potential's cell as it was.", "The states at the Fermi level are averaged over about 0.1 eV.", "Our list of phases has no other structure of this formula, so none was compared.", "Ho is calculated as trivalent, with its 4f electrons held in the core, so their moment and levels are left out. Its PAW file is pslibrary's, regenerated with an added f projector that was set by agreement with VASP.", "Holding 4f in the core leaves false steps in formation energy from one lanthanide to the next. The energy above the hull mostly cancels these steps. A frozen 4f shell overstates the lanthanides' contraction. In our r²SCAN tests against measured cells, insulators' volumes were typically 2% too large with Pr or Nd and 1 to 2% too small with Dy to Tm, against 0.5% too large with Y, La or Lu."], "values": {"formation_energy_eV_per_atom": -1.028, "energy_above_hull_meV_per_atom": 0, "band_gap_eV": 0.0, "states_at_fermi_level_per_eV_per_atom": 0.33, "unenhanced_sommerfeld_coefficient_mJ_per_K2_per_mol_of_atoms": 0.77, "density_g_per_cm3": 9.75, "volume_Å3_per_atom": 17.28, "magnetic_order_without_4f_moments": "none", "dimensions_of_bonding": 3, "is_polar": false, "nearest_neighbours_Å": {"Pd–Si": 2.47, "Ho–Pd": 2.95}, "neighbours": {"Ho": "8 Pd at 2.95 to 3.17 Å and 3 Si (2 at 2.96 and 1 at 2.99 Å)", "Pd": "3 Si (1 at 2.47, 1 at 2.49 and 1 at 2.59 Å), 4 Pd (1 at 2.75, 1 at 2.87 and 2 at 3.02 Å) and 4 Ho at 2.95 to 3.17 Å", "Si": "6 Pd (2 at 2.47, 2 at 2.49 and 2 at 2.59 Å) and 3 Ho (2 at 2.96 and 1 at 2.99 Å)"}, "shortest_distances_of_other_pairs_Å": {"Ho–Ho": 3.82, "Si–Si": 3.82}, "lowest_mixture_of_other_formulas": [{"formula": "Ho2Pd5Si2", "space_group": "P4/mmm", "share_of_atoms": 0.75, "formation_energy_eV_per_atom": -1.005, "structure_is_from": "Alexandria"}, {"formula": "HoPdSi", "space_group": "Pmmn", "share_of_atoms": 0.25, "formation_energy_eV_per_atom": -1.072, "structure_is_by_analogy": true}], "energy_above_that_mixture_meV_per_atom": -6}, "structure": {"cell": {"a": 7.271, "b": 6.924, "c": 5.491}, "sites": [["Ho", "4c", 0.0283, 0.25, 0.1431], ["Pd", "8d", 0.1779, 0.0516, 0.593], ["Si", "4c", 0.3775, 0.25, 0.8571]], "relaxed_in": "r²SCAN", "before_relaxation": {"source": "a calculated one from the Materials Project", "space_group": "Pnma", "cell": {"a": 7.277, "b": 6.93, "c": 5.496}, "sites": [["Ho", "4c", 0.0285, 0.25, 0.1423], ["Pd", "8d", 0.1777, 0.0518, 0.5932], ["Si", "4c", 0.3777, 0.25, 0.8576]]}}, "notes_on_the_results": {"notes": ["The formation energy is relative to hcp Ho (taken without spin, though weak 5d moments would lower it by about 20 meV per atom), fcc Pd (ferromagnetic in r²SCAN, unlike the real metal; the moments lower it by about 10 meV per atom) and diamond Si.", "The relaxed crystal is itself among the listed phases, one from the Materials Project, and the Materials Project or the COD lists a sample in its space group.", "No lower state came from starting with parallel or opposed spins."]}, "run_times": {"relaxation_and_ground_state": ["Our DFT code, r²SCAN single point, 3 runs (16 atoms): from 17 s (120 k-points, light settings) to 22 s (128 k-points, light settings) on 4 vCPUs (AMD EPYC), summing to 61 s.", "Our DFT code, r²SCAN single point, 9 runs: from 13 s (16 atoms, 120 k-points, spin-polarised, light settings) to 42 s (32 atoms, 64 k-points, spin-polarised, light settings) on 16 vCPUs (AMD EPYC), summing to 3.2 min.", "Our DFT code, r²SCAN relaxation (16 atoms, 160 k-points, 5 steps): 20 s on 16 vCPUs (AMD EPYC).", "Our DFT code, r²SCAN single point with band energies (16 atoms, 160 k-points, bands at 170 k-points): 23 s on 16 vCPUs (AMD EPYC).", "Together these used 67 vCPU-minutes."]}}